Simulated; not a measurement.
{"formula": "PbSbF7", "space_group": "P-1", "property": "large polarons", "method": {"name": "r²SCAN+rVV10, by Fröhlich's model and Feynman's solution of it, from the band masses, the Born charges and the vibrations at Γ, with the response to a field in r²SCAN", "program": "dft", "known_error": "In our tests on six simple semiconductors and halides, the electrons' coupling lay within 20% of the value that follows from measurements in five (listed by Devreese, arXiv:cond-mat/0004497) and was half of it in CuCl (whose measured phonon we took from memory), and holes, edges of d or f bands and compounds of Pb, Bi or Po weren't tested."}, "notes": ["Spin–orbit coupling is left out. Where an edge is made of the levels of Pb or Sb, other than s levels, it can change that carrier's mass severalfold, and the other values change with the mass.", "Masses are in electron masses, at the polar phonons' energy from each band edge, and α is the Fröhlich coupling. The model leaves out short-range forces, which can trap a carrier whatever its α.", "Here k is in the reciprocal vectors of the cell that is given.", "The remaining notes are on the crystal's structure and ground state.", "Without spin–orbit coupling, the gap in r²SCAN+rVV10 of a halide of Tl or Pb is typically about 10% too narrow."], "caution": "Some of these results are doubtful; see the notes after them.", "values": {"electron_frohlich_coupling": 7.98, "electron_polaron_binding_meV": null, "electron_polaron_mass_m_e": null, "hole_frohlich_coupling": 14.0, "hole_polaron_binding_meV": null, "hole_polaron_mass_m_e": null, "mean_longitudinal_polar_phonon_meV": 29}, "structure": {"cell": {"a": 4.682, "b": 7.351, "c": 7.562, "alpha": 106.57, "beta": 102.34, "gamma": 90.37}, "sites": [["Pb", "2i", 0.1668, 0.3529, 0.295], ["Sb", "2i", 0.352, 0.1832, 0.7824], ["F", "2i", 0.049, 0.0551, 0.8398], ["F", "2i", 0.1124, 0.1857, 0.5456], ["F", "2i", 0.2093, 0.4188, 0.8987], ["F", "2i", 0.2809, 0.5641, 0.5916], ["F", "2i", 0.3458, 0.6858, 0.2743], ["F", "2i", 0.4126, 0.8016, 0.976], ["F", "2i", 0.4838, 0.9458, 0.6688]], "relaxed_in": "r²SCAN+rVV10", "starting_structure": "a calculated one from the Materials Project"}, "ground_state": {"method": "r²SCAN+rVV10", "program": "dft", "energy_above_hull_meV_per_atom": 0, "magnetic_order": "none"}, "notes_on_the_results": {"notes": ["ε∞ is 2.65 and ε₀ is 19.1, and 1/ε∞ − 1/ε₀, as a mean over directions, is 0.317. The longitudinal polar modes that screen most lie between 9 and 84 meV. One mean stands for them only roughly.", "Electrons, at the zone-boundary point k = (0, 0.5, −0.5): the conductivity mass is 1.1, and α uses ⟨√m⟩² = 1.2. Summed over the polar modes, α is 7.98, and with a mean phonon of 29 meV the length √(ħ/2mω) is 10.8 Å. The polaron is bound by 276 meV, and its mass is 53. By direction and band, the masses run from about 0.71 to 2.3 or more, so one mass stands for them only roughly. The polaron's binding and mass count as no value, since so strongly coupled a carrier may well trap itself and hop, which a large polaron's model doesn't describe.", "Holes, at Γ: the conductivity mass is 3.2, and α uses ⟨√m⟩² = 3.6. Summed over the polar modes, α is 14.01, and with a mean phonon of 29 meV the length √(ħ/2mω) is 6.1 Å. The polaron is bound by 678 meV, and its mass is 3400. With the band's anisotropy, the coupling is taken to add to the polaron's mass as α = 15.94 would in a round band. By direction and band, the masses run from about 2.1 to 9.5 or more, so one mass stands for them only roughly. The polaron's binding and mass count as no value, since so strongly coupled a carrier may well trap itself and hop, which a large polaron's model doesn't describe. Another valley at a point near k = (0.5, 0.5, −0.5), 0.11 eV further from the gap, is left out."]}, "run_times": {"this_property": ["r²SCAN+rVV10 finite-difference Γ-point phonons with their ground state (18 atoms, 45 k-points): 2.9 min on 16 vCPUs (AMD EPYC).", "r²SCAN DFPT permittivity and Born charges with their ground state (18 atoms, 45 k-points, further k-points of its own for the field's response): 16 s on 16 vCPUs (AMD EPYC).", "r²SCAN+rVV10 single point with band energies, 5 runs (18 atoms, 45 k-points): from 7 s (bands at 22 k-points) to 12 s (bands at 189 k-points) on 16 vCPUs (AMD EPYC), summing to 46 s.", "Together these used 63 vCPU-minutes."]}}